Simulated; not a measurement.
{"formula": "AcBi3S6", "space_group": "P2_1/m", "property": "point defect", "of": {"defect": "Sn on Bi's site", "site": ["Bi", "2e", 0.0551, 0.25, 0.1645]}, "method": {"name": "DD-RSH-CAM supercell at one k-point, with the atoms held where r²SCAN+rVV10 left them after a search in PBEsol, and corrected for its size", "program": "VASP 6.6.1, with our DFT code for the band gap and the permittivities, and pydefect 0.10.1 for the correction", "known_error": "Seventeen donors' levels were 0.19 eV from measured ones on average, but the six deeper than 0.1 eV were 0.4 off and the worst 1.7."}, "notes": ["Only the nearest neighbours are listed, so longer bonds may be left out.", "The remaining notes are on the crystal's structure and ground state.", "Without spin–orbit coupling, the gap in r²SCAN+rVV10 of a compound of Pb, Bi or Po can be far wider than the real one, as it is in PbTe and Bi₂Te₃.", "With spin–orbit coupling a gap in r²SCAN+rVV10 is usually too narrow, so it needn't be nearer the real one than the gap without."], "caution": "Some of these results are doubtful; see the notes after them.", "structure": {"cell": {"a": 11.604, "b": 4.088, "c": 11.766, "beta": 107.63}, "sites": [["Bi", "2e", 0.0551, 0.25, 0.1645], ["Bi", "2e", 0.3445, 0.25, 0.9042], ["Bi", "2e", 0.814, 0.25, 0.5206], ["Ac", "2e", 0.4545, 0.25, 0.3059], ["S", "2e", 0.0256, 0.25, 0.3835], ["S", "2e", 0.0996, 0.25, 0.9259], ["S", "2e", 0.3816, 0.25, 0.5353], ["S", "2e", 0.5745, 0.25, 0.8969], ["S", "2e", 0.6994, 0.25, 0.2486], ["S", "2e", 0.7572, 0.25, 0.7247]], "relaxed_in": "r²SCAN+rVV10", "starting_structure": "a calculated one from the Open Quantum Materials Database"}, "values": {"host_band_gap_eV": 2.1, "stable_charges": [1, -1], "further_charges_may_be_stable": true, "transition_levels": [{"charges": "+1/-1", "above_valence_band_eV": 1.16, "below_conduction_band_eV": 0.94}]}, "ground_state": {"method": "r²SCAN+rVV10", "program": "our DFT code", "energy_above_hull_meV_per_atom": 0, "magnetic_order": "none"}, "notes_on_the_results": {"notes": ["Charges from +1 to −1 were calculated, in a supercell of 60 atoms whose images lie 11.6 Å apart. There, at one mean-value k-point, away from Γ, VASP relaxed eleven defect structures with PBEsol, and then, with r²SCAN+rVV10, the best at each charge that the defect held. A relaxation stops, often at its first step in the second functional, once it is predicted to gain under 4 meV more in the first or 8 meV in the second, and that gain is counted. One that runs out of steps may have up to 50 meV left. The size correction (after Kumagai and Oba) uses a static permittivity of 22 to 51 by axis. Of three sites it is on the one that is lowest at a charge of −1, by 0.03 and 0.05 eV in PBEsol. Its other charges were started only there, and on another site its levels may differ.", "VASP then ran DD-RSH-CAM on three of the defect's structures and on the perfect cell, with the atoms held. Those are the states that were stable in r²SCAN or might become so, and the hybrid hasn't tested any other charge. The valence-band top is the perfect cell's highest level, moved by r²SCAN's step from its k-point to the true top, and the gap of 2.1 eV is DD-RSH-CAM's by our DFT code. These values leave out spin–orbit coupling, which narrows the ground state's gap by 0.62 eV. DD-RSH-CAM's share of exact exchange falls from 100% at short range to 11% at long range, which is the inverse of the crystal's electronic permittivity, and is half way between at 0.4 Å.", "As the Fermi level rises through the gap, the defect's charge goes from +1 to −1. (+1/−1) lies 1.16 eV above the valence-band top and 0.94 eV below the conduction-band bottom. It takes more than one electron at once, but there the charge 0 lies 0.10 eV higher, so near that a negative U isn't shown.", "Counting from the valence-band top, the study from r²SCAN+rVV10's energies, in HSE06's gap of 2.0 eV, has (+1/−1) at 1.14 eV. That puts (+1/−1) 0.90 eV below HSE06's conduction-band bottom.", "At a charge of −1, it has 6 S at 2.75 to 3.09 Å, where Bi had 6 S at 2.70 to 3.00 Å. At a charge of +1, it has 6 S at 2.53 to 2.75 Å, where Bi had 6 S at 2.70 to 3.00 Å."]}, "run_times": {"this_property": ["Our DFT code, r²SCAN DFPT permittivity and Born charges with their ground state, 2 runs (20 atoms): 13 min (36 k-points, 144-point k-mesh for the field's response in a reduced basis) and 20 min (120 k-points, 384-point k-mesh for the field's response in a reduced basis) on 16 vCPUs (Intel Xeon).", "Our DFT code, RPA@r²SCAN dielectric matrix at one q-point with its ground state (20 atoms, 2 k-points, 2,219 empty bands, 100 eV screening cutoff): 94 s on 16 vCPUs (AMD EPYC).", "Our DFT code, DD-RSH-CAM single point (20 atoms, 15 k-points): 3.0 min on 16 vCPUs (Intel Xeon).", "Our DFT code, DD-RSH-CAM's screened stand-in single point with band energies (20 atoms, 15 k-points, bands at 3 k-points): 3.7 min on 32 vCPUs (Intel Xeon).", "Our DFT code, r²SCAN single point, 2 runs (20 atoms): 63 s (18 k-points) and 72 s (84 k-points) on 4 vCPUs (Intel Xeon).", "Our DFT code, r²SCAN single point with band energies, 3 runs (20 atoms, 18 k-points): from 47 s (bands at 35 k-points) to 75 s (bands at 67 k-points) on 4 vCPUs (Intel Xeon), summing to 3.2 min.", "Our DFT code, r²SCAN single point with band energies (20 atoms, 48 k-points, bands at 4 k-points): 26 s on 16 vCPUs (Intel Xeon).", "Our DFT code, HSE06 single point with band energies (20 atoms, 15 k-points, bands at 3 k-points): 1.9 min on 32 vCPUs (Intel Xeon).", "Our DFT code, r²SCAN DFPT Γ-point phonons, permittivity and Born charges with their ground state (20 atoms, 36 k-points, 144-point k-mesh for the field's response in a reduced basis): 36 min on 16 vCPUs (Intel Xeon).", "pydefect, finite-size charge corrections, 12 runs: 2 to 3 s each on 4 vCPUs (AMD EPYC), summing to 28 s.", "Its runs, timed or not, include those on the perfect crystal, and the semilocal search for the defect's structures."]}}